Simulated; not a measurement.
{"formula": "Nb3SeBr7", "space_group": "P3m1", "property": "effective masses", "method": {"name": "r²SCAN+rVV10 without spin–orbit coupling or phonons, as the bare bands' conductivity masses, averaged over each edge's carriers at 300 K", "program": "The DFT code and BoltzTraP2 26.3.1"}, "notes": ["A carrier's mass is the harmonic mean over directions.", "The distance to the next band is the least at one k-point, among the states within 0.1 eV of the edge."], "caution": "Some of these results are doubtful; see the notes after them.", "structure": {"cell": {"a": 7.137, "c": 6.431}, "sites": [["Nb", "3d", 0.1356, 0.8644, 0], ["Se", "1a", 0, 0, 0.2918], ["Br", "1b", "1/3", "2/3", 0.7791], ["Br", "3d", 0.5013, 0.4987, 0.2234], ["Br", "3d", 0.8308, 0.1692, 0.738]], "relaxed_in": "r²SCAN+rVV10", "starting_structure": "a calculated one, made by putting other elements into a structure from the Materials Project or the Crystallography Open Database and relaxing it with the learned potential PET-OMat"}, "values": {"electron_mass_mₑ": 3.1, "electron_masses_by_direction_mₑ": {"in the ab plane": 8.7, "along c": 1.3}, "electron_density_of_states_mass_mₑ": 7.1, "effective_density_of_conduction_states_at_300_K_per_cm3": 4.7e+20, "conduction_bottom_at": "M", "distance_to_the_next_conduction_band_eV": 0.64, "hole_mass_mₑ": 6.8, "hole_masses_by_direction_mₑ": {"in the ab plane": 6.8, "along c": 6.9}, "hole_density_of_states_mass_mₑ": 11, "effective_density_of_valence_states_at_300_K_per_cm3": 8.9e+20, "valence_top_at": "M", "distance_to_the_next_valence_band_eV": 0.0}, "ground_state": {"method": "r²SCAN+rVV10", "program": "dft", "energy_above_hull_meV_per_atom": 0, "magnetic_order": "none"}, "notes_on_the_results": {"notes": ["The gap of these bands, 0.91 eV, is well under HSE06's with spin–orbit coupling, 1.56, so their edges may be other states than the real ones, or have other shapes.", "The remaining notes are on the crystal's structure and ground state.", "At its size, the gap in r²SCAN+rVV10 is typically 20 to 40% too narrow, by our tests, and can be under half the real one."], "on_the_method": {"known_error": "We have no test on bands as narrow as its electrons' and holes', whose masses depend strongly on the functional, and whose real carriers often hop as small polarons."}}, "run_times": {"this_property": ["r²SCAN+rVV10 single point with band energies (11 atoms, 5×5×5 k-mesh, bands at 27 k-points): 22 s on 4 vCPUs (Intel Xeon).", "r²SCAN+rVV10 single point with band energies, 4 runs (11 atoms, 5×5×5 k-mesh): from 14 s (bands at 201 k-points) to 26 s (bands at 320 k-points) on 16 vCPUs (Intel Xeon), summing to 81 s.", "BoltzTraP2, band interpolation and Boltzmann transport (11 atoms, 3 bands, 361 irreducible k-points): 4 s on 4 vCPUs (AMD EPYC).", "Together these used 23 vCPU-minutes."]}}